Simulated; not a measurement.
{"formula": "Y3CTe2", "space_group": "C2/c", "property": "relaxed structure and formation energy", "method": {"name": "r²SCAN+rVV10", "program": "dft"}, "notes": ["A learned potential took the relaxation's first steps, and DFT finished it. No distortion of lower symmetry was looked for, except any that an order of spins or orbitals brings, so the crystal may be unstable against one.", "The values with spin–orbit coupling rest on a further run, with no atom moved. All the others leave it out.", "The hull is built from a list of measured and predicted phases of these elements, in the same method. Most of those were relaxed by a learned potential and then loosely by DFT, which in a few left the potential's cell as it was.", "In our tests the cohesive energies of 22 transition metals missed by 0.4 eV per atom on average, and a compound carries its elements' errors in proportion.", "The states at the Fermi level are averaged over about 0.1 eV.", "A label such as Y1 counts that element's sites, in the structure's order.", "Our list of phases has no other structure of this formula, so none was compared."], "values": {"formation_energy_eV_per_atom": -1.213, "energy_above_hull_meV_per_atom": 64, "cohesive_energy_eV_per_atom": 5.5, "band_gap_eV": 0.0, "states_at_fermi_level_per_eV_per_atom": 0.38, "unenhanced_sommerfeld_coefficient_mJ_per_K2_per_mol_of_atoms": 0.88, "density_g_per_cm3": 5.95, "volume_Å3_per_atom": 24.83, "magnetic_order": "none", "formation_energy_with_spin_orbit_eV_per_atom": -1.208, "band_gap_with_spin_orbit_eV": 0.0, "states_at_fermi_level_with_spin_orbit_per_eV_per_atom": 0.38, "dimensions_of_bonding": 3, "is_polar": false, "nearest_neighbours_Å": {"Y–C": 2.48, "Y–Te": 3.04}, "neighbours": {"Y1": "2 C at 2.48 and 3.44 Å, 4 Te at 3.04 Å and 4 Y at 3.68 Å [YC₂Te₄ octahedron, uneven bonds, angles 79 to 100°]", "Y2": "2 C at 2.53 Å (101° apart), 4 Te (2 at 3.05 and 2 at 3.21 Å) and 3 Y (1 at 3.23 and 2 at 3.68 Å) [YC₂Te₄ octahedron, angles 74 to 103°]", "C": "6 Y (1 at 2.48, 4 at 2.53 and 1 at 3.44 Å)", "Te": "6 Y (2 at 3.04, 2 at 3.05 and 2 at 3.21 Å)"}, "lowest_mixture_of_other_formulas": [{"formula": "Y6CTe5", "space_group": "C2/m", "share_of_atoms": 0.5, "formation_energy_eV_per_atom": -1.436, "structure_is_from": "Alexandria"}, {"formula": "Y2CTe", "space_group": "P6_3/mmc", "share_of_atoms": 0.5, "formation_energy_eV_per_atom": -1.118, "structure_is_from": "OQMD"}], "energy_above_that_mixture_meV_per_atom": 64}, "structure": {"cell": {"a": 13.564, "b": 5.919, "c": 7.743, "beta": 106.55}, "sites": [["Y", "4e", 0, 0.0459, 0.25], ["Y", "8f", 0.1241, 0.4998, 0.5622], ["C", "4e", 0, 0.4654, 0.25], ["Te", "8f", 0.1794, 0.0002, 0.0897]], "relaxed_in": "r²SCAN+rVV10", "before_relaxation": {"source": "a calculated one from the Alexandria database", "space_group": "C2/c", "cell": {"a": 13.708, "b": 5.947, "c": 7.754, "beta": 106.38}, "sites": [["Y", "4e", 0, 0.0469, 0.25], ["Y", "8f", 0.1228, 0.4996, 0.5618], ["C", "4e", 0, 0.465, 0.25], ["Te", "8f", 0.1796, 0.0003, 0.0901]]}}, "notes_on_the_results": {"notes": ["Through its 2 C and 4 Te, each Y shares edges with 12 Y, and corners with 6 Y (Y–C/Te–Y 153 to 180°).", "The formation energy is relative to hcp Y (ferromagnetic in r²SCAN+rVV10, unlike the real metal; the moments lower that metal by about 40 meV per Y atom), graphite and trigonal Te.", "No lower state came from starting with parallel spins."], "on_the_method": {"known_error": "On compounds with a large volume per atom in our tests, it missed measured formation enthalpies by 0.06 eV per atom and volumes by 1.7% on average. Its competing phases and elements may have used any of our builds. Put on one zero, their energies agreed within 0.13 meV per atom in nine of ten, but about one magnetic run in fifty ended in another state."}}, "run_times": {"relaxation_and_ground_state": ["The learned potential PET-MAD, first guess at the structure, which DFT may not use (12 atoms): 9 s on 4 vCPUs (Intel Xeon).", "r²SCAN+rVV10 single point (12 atoms, 36 k-points, spin-polarised): 20 s on 4 vCPUs (AMD EPYC).", "r²SCAN+rVV10 single point, 4 runs (12 atoms): from 7 s (120 k-points, light settings) to 12 s (300 k-points) on 16 vCPUs (AMD EPYC), summing to 42 s.", "r²SCAN+rVV10 relaxation (12 atoms, 135 k-points, 6 steps): 16 s on 16 vCPUs (AMD EPYC).", "r²SCAN+rVV10 single point with band energies (12 atoms, 192 k-points, bands at 206 k-points): 23 s on 16 vCPUs (AMD EPYC).", "r²SCAN+rVV10 single point with density of states (12 atoms, 75 k-points, 600-point k-mesh for the density of states): 13 s on 16 vCPUs (AMD EPYC).", "r²SCAN+rVV10+SOC single point with density of states (12 atoms, 75 k-points, 600-point k-mesh for the density of states): 56 s on 16 vCPUs (AMD EPYC).", "Together these used 42 vCPU-minutes."]}}